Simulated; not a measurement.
{"property": "core-level binding energies and their shifts (XPS)", "surface": "bare Ta(110)", "species": "SiMe3Cl (chlorotrimethylsilane), adsorbed whole. Its Cl is bonded to 3 Ta of the surface, in a hollow with no atom of the next layer beneath it.", "structure_from": "r²SCAN+rVV10 in our DFT code relaxed it, after a search with a learned potential. It's the lowest structure found in which the adsorbate stays whole, but the search also met a lower product of a reaction. In that functional it lies at -0.91 eV from the clean slab and the free adsorbate.", "series": ["Core levels after adsorption of trimethylsilyl compounds, Me3SiX, on bare Ta(110), changing the group X", "Core levels after adsorption of SiMe3Cl on the close-packed faces of bare metals, changing the metal"], "slab": "The slab was cut from the bulk crystal, with 4 atomic layers. The lowest 2 are held at the bulk's places. Here its cell has 64 Ta, Si, 3 C, 9 H and Cl in all, on 1.23 nm², which makes 0.81 of the added species per nm².", "definition": "A binding energy is the energy that takes one electron out of that atom's core shell, with the other electrons relaxed and the nuclei held, as in the main line of an X-ray photoelectron spectrum (XPS). It counts from the Fermi level. For a shift from a gas, the clean face's work function is added. A shift is this line less the other, so that a positive one is a higher binding energy. Its initial-state part is the change in the depth of the shell's Kohn–Sham level without a hole, and its final-state part is the rest, which is negative where the hole is better screened. Satellites, multiplets and vibrations are left out.", "method": "Plane-wave PAW DFT in VASP 6.6.1, in r²SCAN, RPBE and PBEsol, all on that one structure, with a cutoff of 450 eV, real-space projectors, Gaussian smearing of 0.15 eV, a shifted 3×3 mesh, and the Coulomb kernel cut off across the vacuum. The PAW files are Ta_pv, Si_GW, C, H and Cl_GW. Each energy is the difference of two self-consistent total energies, with and without the hole (ΔSCF). The hole is spherical and has no spin, and the rest of the core is frozen. The runs have no spin. The electron goes to the Fermi level. Our own classical correction, for a charge and its mirror image with the calculated dipole, takes out the repulsion of the hole's periodic images. Charges are Bader's, from critic2, and count the hole's own. They're only a rough guide to a shift, since a hole makes its atom's basin swell, and the border between two atoms of one element moves easily. So a species' gain of Bader electrons overstates what the hole draws from the slab, most of all where its atom is bonded to the surface. A bond here is a distance within about 0.4 Å of the sum of two covalent radii.", "scale": "The calculation gives only differences, so each functional is made to match one measured line of each element, which no shift depends on: Si 2p3/2 at 107.1 eV in SiH4 gas (our estimate from the 107.3 eV that Ozaki et al., 2016 give for Si 2p, which we take for the doublet's centre); Cl 2p3/2 at 207.39 eV in HCl gas (as given by Beach, 1985); C 1s at 290.84 eV in CH4 gas (as given by Wang and Chong, 2025); Ta 4f7/2 at 21.6 eV from the Fermi level in tantalum (as given by the X-Ray Data Booklet).", "known_errors": "Our lab check was on faces of metals, clean and with atoms or small molecules. r²SCAN missed 19 measured shifts of the substrate's own top atoms by 0.07 eV on average, or 20% of their mean size (RPBE by 0.06 eV and PBEsol by 0.06 eV), and by 0.1 at most, and had the right sign in 15 of the 15 of 0.2 eV or more. It missed 34 binding energies by 0.20 eV on average, or 0.05% (RPBE by 0.26 eV and PBEsol by 0.27 eV), and by 0.7 at most. In a change of those from one species or surface to another it missed by 0.29 eV, or 23% of the changes' mean size. That met our own marks. It had no case like this one, with such a species on this sort of substrate, so these values' errors may be larger. On the molecules by which we chose the PAW files, r²SCAN's shifts differed on average from those of all-electron PySCF, whose whole core relaxes, by 0.18 eV for Si (7%; 6 molecules; 0.11 eV in the final-state part alone), 0.09 eV for Cl (3%; 7 molecules; 0.03 eV in the final-state part alone), 0.05 eV for C (1%; 10 molecules; 0.03 eV in the final-state part alone) and 0.19 eV for Ta (6%; 3 molecules; 0.07 eV in the final-state part alone). In tests on Al, Cu or Ru, a line moved by 0.02 eV on average and 0.07 at most with the holes twice as far apart, at the same coverage (6 holes, in PBEsol); by 0.01 eV on average and 0.02 at most with a finer k-mesh (6 holes, in PBEsol); by 0.04 eV on average and 0.14 at most with a cutoff of 600 eV and exact projectors (6 holes, in r²SCAN). At the top of a tall species the holes' distance moved one by 0.11 eV. No thicker slab of a metal was tested. No shift of a surface species from a free molecule was checked against measurements, and such a one also has the error of the face's vacuum level. The lines are for this coverage, and include the field of the species in the other cells. In three PBEsol tests outside metals, a quarter of the coverage moved a line by 0.14 to 0.37 eV, or 14 to 27% of the species' change to the vacuum level. A line also depends on its structure: bonds 0.02 Å shorter moved one molecule's Hf 4f by 0.22 eV.", "substrate": {"about": "Its own lines are of a hole in a supercell of 64 atoms of the bulk crystal, at the slab's calculated lattice. The scales' crystals have lattices of their own, so even a pure metal's line can differ a little from the one that sets its scale.", "binding_energy_eV": {"Ta 4f7/2": {"r²SCAN": 21.57, "RPBE": 21.57, "PBEsol": 21.57}}, "clean_face's_work_function_eV": {"r²SCAN": 4.89, "RPBE": 4.66, "PBEsol": 4.88}, "work_function_with_the_species_in_r²SCAN_eV": 3.33}, "lines": [{"line": "Si 2p3/2", "atom": "Si1", "which_is": "Si in SiMe3Cl, bonded to 3 C and Cl", "atoms_like_it_with_itself": 1, "bond_lengths_ang": {"C": [1.84, 1.84, 1.85], "Cl": [2.25]}, "height_over_the_clean_face's_outermost_heavy_atom_ang": 4.0, "doubt": "The hole draws much of an electron from the slab, although it lies over 4 Å above the surface. That state may be weak in a spectrum, whose main line would then lie higher.", "binding_energy_eV": {"r²SCAN": 101.28, "RPBE": 101.14, "PBEsol": 101.17}, "shifts": [{"from": "free SiMe3Cl's Si bonded to 3 C and Cl", "eV": {"r²SCAN": -0.74, "RPBE": -1.01, "PBEsol": -0.84}, "initial-state_part_in_r²SCAN_eV": 2.17, "final-state_part_in_r²SCAN_eV": -2.91}], "in_r²SCAN": {"bader_charge_without_and_with_the_hole_e": [2.73, 1.6], "species'_gain_of_bader_electrons_with_the_hole": 0.89, "correction_for_the_hole's_images_already_included_eV": -0.01}}, {"line": "Cl 2p3/2", "atom": "Cl2", "which_is": "Cl in SiMe3Cl, bonded to Si, and to 3 Ta of the surface", "atoms_like_it_with_itself": 1, "bond_lengths_ang": {"Si": [2.25], "surface Ta": [2.66, 2.68, 2.68]}, "height_over_the_clean_face's_outermost_heavy_atom_ang": 2.0, "binding_energy_eV": {"r²SCAN": 200.96, "RPBE": 200.89, "PBEsol": 200.88}, "shifts": [{"from": "free SiMe3Cl's Cl bonded to Si", "eV": {"r²SCAN": 0.53, "RPBE": 0.29, "PBEsol": 0.44}, "initial-state_part_in_r²SCAN_eV": 3.61, "final-state_part_in_r²SCAN_eV": -3.08}], "in_r²SCAN": {"bader_charge_without_and_with_the_hole_e": [-0.9, -0.36], "species'_gain_of_bader_electrons_with_the_hole": 0.51, "correction_for_the_hole's_images_already_included_eV": -0.01}}, {"line": "C 1s", "atom": "C3", "which_is": "C in SiMe3Cl, bonded to 3 H and Si", "atoms_like_it_with_itself": 3, "bond_lengths_ang": {"H": [1.09, 1.09, 1.09], "Si": [1.84]}, "height_over_the_clean_face's_outermost_heavy_atom_ang": 4.1, "doubt": "With a hole in every cell the work function is under 2 eV, so the species probably draws too many electrons. In one such test, putting the holes twice as far apart cut those by 30%, and the line by 0.11 eV. The hole draws much of an electron from the slab, although it lies over 4 Å above the surface. That state may be weak in a spectrum, whose main line would then lie higher.", "binding_energy_eV": {"r²SCAN": 285.09, "RPBE": 285.1, "PBEsol": 285.05}, "shifts": [{"from": "free SiMe3Cl's C bonded to 3 H and Si", "eV": {"r²SCAN": -0.17, "RPBE": -0.36, "PBEsol": -0.26}, "initial-state_part_in_r²SCAN_eV": 1.74, "final-state_part_in_r²SCAN_eV": -1.91}], "in_r²SCAN": {"bader_charge_without_and_with_the_hole_e": [-0.82, -1.47], "species'_gain_of_bader_electrons_with_the_hole": 0.47, "range_of_the_like_atoms'_initial-state_shifts_from_this_one_eV": [0.0, 0.19], "correction_for_the_hole's_images_already_included_eV": -0.08}}, {"line": "Ta 4f7/2", "atom": "Ta4", "which_is": "surface Ta bonded to 10 Ta, and to Cl of the species", "atoms_like_it_with_itself": 3, "bond_lengths_ang": {"Ta": "2.77 to 3.49", "species Cl": [2.66]}, "height_over_the_clean_face's_outermost_heavy_atom_ang": 0.0, "binding_energy_eV": {"r²SCAN": 22.04, "RPBE": 22.0, "PBEsol": 22.02}, "shifts": [{"from": "the substrate's own line", "eV": {"r²SCAN": 0.47, "RPBE": 0.44, "PBEsol": 0.45}, "initial-state_part_in_r²SCAN_eV": 0.61, "final-state_part_in_r²SCAN_eV": -0.14}], "in_r²SCAN": {"bader_charge_without_and_with_the_hole_e": [-0.03, -0.7], "range_of_the_like_atoms'_initial-state_shifts_from_this_one_eV": [-0.07, 0.0], "correction_for_the_hole's_images_already_included_eV": 0.0}}], "agreement_of_the_functionals": {"shifts_whose_sign_they_agree_on": 4, "shifts_whose_sign_they_disagree_on": 0, "their_mean_span": "0.18 eV, or 38% of the shifts' mean size"}, "clean_face's_top_atoms'_binding_energies_in_r²SCAN_eV": ["Ta bonded to 10 Ta, 0.0 Å deep: 21.91", "Ta bonded to 14 Ta, 2.2 Å deep: 21.58"], "structure": {"about": "In Å, with z along the outward normal. The atoms with lines are numbered, and the rest of the species and the slab's nearest atoms follow.", "cell_ang": [[11.41, 0.0, 0.0], [-3.803, 10.757, 0.0], [0.0, 0.0, 23.0]], "atoms": ["Si1 0.00 0.00 0.00", "Cl2 0.75 -0.42 -2.08", "C3 -0.09 1.84 0.05", "Ta4 0.25 -2.19 -4.01", "H -0.36 2.16 1.06", "H 0.86 2.29 -0.22", "H -0.85 2.21 -0.65", "C 1.37 -0.75 0.98", "H 1.17 -0.64 2.05", "H 1.47 -1.82 0.77", "H 2.32 -0.26 0.77", "C -1.60 -0.91 0.04", "H -1.46 -1.97 -0.20", "H -2.04 -0.84 1.04", "H -2.31 -0.49 -0.68", "Ta 2.26 0.66 -4.01", "Ta -0.74 0.65 -4.03", "Ta 1.23 -4.78 -4.04", "Ta -0.68 -3.45 -6.30", "Ta 1.23 -0.75 -6.22", "Ta -2.61 -2.08 -4.05", "Ta 3.19 -2.13 -4.05", "Ta -1.61 -4.77 -4.03", "Ta 2.18 -3.43 -6.27", "Ta -1.63 -0.74 -6.27"]}, "run_times": ["the ground state of a slab in VASP, in PBEsol and then RPBE and then r²SCAN (78 atoms): 1,268 s on 16 vCPUs (AMD EPYC).", "a core hole of a slab in VASP, in PBEsol and then RPBE and then r²SCAN, 4 runs (78 atoms): 2,490 to 3,257 s each on 16 vCPUs (AMD EPYC, Intel Xeon)."]}